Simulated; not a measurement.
{"formula": "MnGaTeO6", "space_group": "C2/c", "property": "Bader charges", "method": {"name": "r²SCAN+U (U = 1.7 eV on Mn), with Bader's analysis of the density", "program": "our DFT code", "known_error": "In our tests on over 100 crystals, our DFT code's and VASP's mean charges of an element differed by 0.01 e in the median, and by about 0.3 e at most, in perchlorates, where our DFT code's match a calculation with all the electrons."}, "notes": ["A Bader charge is not an oxidation state: in a salt it's usually smaller, and in an alloy it also counts how the atoms share the space.", "Our own script averages the atoms' charges, and gives any maximum of the density on a bond between two like atoms of a non-metal or metalloid to those atoms.", "The values leave out spin–orbit coupling.", "The remaining notes are on the crystal's structure and ground state.", "In our tests on oxides, the gap in r²SCAN with a U missed measured ones by 0.5 eV on average, and was about as often too wide as too narrow.", "r²SCAN+U can choose the wrong magnetic order, or give one to a crystal that really has none.", "With a U, an order of the d orbitals can distort a crystal far more than it really does."], "values": {"mean_charges_e": {"Mn": 1.93, "Ga": 2.02, "Te": 3.44, "O": -1.23}, "mean_basin_volumes_Å3": {"Mn": 8.4, "Ga": 6.8, "Te": 8.4, "O": 12.1}}, "structure": {"cell": {"a": 4.942, "b": 8.828, "c": 8.805, "beta": 90.86}, "sites": [["Mn", "4a", 0, 0, 0], ["Ga", "4e", 0, 0.3203, 0.25], ["Te", "4e", 0, 0.6523, 0.25], ["O", "8f", 0.1614, 0.4914, 0.3694], ["O", "8f", 0.1762, 0.1542, 0.374], ["O", "8f", 0.1764, 0.1934, 0.8647]], "relaxed_in": "r²SCAN+U (U = 1.7 eV on Mn)", "starting_structure": "a calculated one from the Alexandria database"}, "ground_state": {"method": "r²SCAN+U", "program": "our DFT code", "energy_above_hull_meV_per_atom": 80, "magnetic_order": "ferromagnetic"}, "notes_on_the_results": {"notes": ["The remaining notes are on the crystal's structure and ground state.", "The crystal's relaxation began in space group P-31c with 18 atoms in the primitive cell, and didn't keep that symmetry.", "The gap depends on the magnetic order: on the k-points of the final runs in r²SCAN+U, an order with opposed spins at +1.3 meV per Mn has a gap about 0.4 eV wider than the given order's."]}, "run_times": {"this_property": ["Our DFT code, r²SCAN+U single point with Bader charges (18 atoms, 240 k-points, spin-polarised): 34 s on 16 vCPUs (AMD EPYC)."]}}